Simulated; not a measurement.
{"material": "amorphous SiO₂/largely crystalline HfO₂ with an oxide layer of 75% Mo and 25% Gd", "family": "dipole layers between amorphous silica and largely crystalline hafnia", "design": {"dopant": "Mo", "codopant": "Gd", "share": 25}, "added_cations_1e14_per_cm2": {"Gd": 1.81, "Mo": 5.44}, "method": "Learned potentials made this structure. NEP89 quenched the two films, and PET-MAD relaxed them, and then, with every mass set to 25 u, melted the middle of the stack at 5000 K, held it at 3200 K for 4.5 ps, cooled it to 1400 K in 9 ps and then to 100 K, and relaxed it. r²SCAN in VASP at 420 eV (PAW, Γ point, dipole correction) then relaxed it for up to 12 steps, towards 0.12 eV/Å. Atoms tagged 0 stayed where the potentials put them, and those tagged 2 moved as one body. A threshold shift is the vacuum step of a blank, which is the same stack with a layer of HfO₂, less this stack's. The learned potential is poor for open 4f shells, so it melted Y in place of Gd, and only the DFT relaxation tells the two apart. There Gd is trivalent, with its 4f electrons held in the core, so their levels are left out of the gap. Our DFT code has no PAW file of Eu, Gd or Yb with 4f in the core, so VASP calculated these cells. The undoped ones are our DFT code's.", "check_against_measurements": "This method missed its check: for six elements, differences between mean shifts were 0.32 V off, where 0.25 was allowed and predicting no change gives 0.44. That supports a large change's direction, and not its size. The other quantities are unchecked. Measured with Gd alone, in other stacks: about −0.35 V from a cap of unknown dose, though +0.11 V without the gate's silicon overlayer (Caraveo-Frescas et al., Applied Physics Letters, 2012). No measured shift was compared for Mo.", "limits": "There is no silicon channel, gate metal or fixed charge, and the layer was put at the interface by hand. The potentials have no explicit long-range electrostatics. PET-MAD's energies favour large dipoles more than r²SCAN's do, so it probably exaggerates differences between layers. The slab's free faces can set its gap. The melt's height is fixed by an assumed volume for each oxide, which the added thickness mostly repeats.", "note": "This is one small glass. Its step scatters from glass to glass by 0.6 to 1.2 V, depending on the layer, so only the mean of many is a prediction. A state's shares are of its weight inside VASP's PAW spheres, and another division would give other shares.", "zero_of_the_shifts": "The blank only adds HfO₂ to HfO₂, which should shift nothing, yet its vacuum step lies 0.26 ± 0.05 V from that of the stack with no layer, for an unknown cause. So the zero of these shifts is unsure by about that much, and those from the blank were mostly more negative than the measured ones.", "threshold_shift_of_all_cells_V": {"mean": -0.372, "standard_error": 0.076, "cells": 127, "mean_from_the_stack_with_no_layer": -0.111}, "r2SCAN": {"vacuum_step_hafnia_less_silica_eV": -1.779, "slab_gap_eV": 0.276, "highest_filled_state_shares": {"O": 0.16, "Si": 0.0, "Hf": 0.03, "Mo": 0.81, "Gd": 0.0}, "lowest_empty_state_shares": {"O": 0.25, "Si": 0.0, "Hf": 0.03, "Mo": 0.71, "Gd": 0.01}, "threshold_shift_V": -0.079, "largest_force_left_eV_per_angstrom": 0.557, "dopants": {"Gd": {"effective_coordination_number": 6.23, "oxygen_bond_angstrom": 2.329, "share_of_its_oxygens_on_Si": 0.0, "share_of_its_oxygens_on_Hf": 0.79}, "Mo": {"effective_coordination_number": 4.12, "oxygen_bond_angstrom": 1.817, "share_of_its_oxygens_on_Si": 0.28, "share_of_its_oxygens_on_Hf": 0.4}}, "Si_O_Si_bridges": 43, "oxygens_on_one_Si": 10, "O_O_bonds": 1}, "structure_from_the_learned_potentials": {"cell_angstrom": [10.5, 10.5, 31.0], "elements": "O O Si O Si O O O O O Si Si O O O O O O O Si O O Si O O O O O Si O O O O Si O Si O Si O O Si O O O Si O O O Si O Si Si Si Si Si O O O O O O O O O Si Si Si Si O Si O Si Hf O O O Hf Hf O O O O O O Hf Hf O O O O O O O O O O O O O O O Hf Hf O O Hf Hf O O Hf Hf O O O Hf O O Hf Hf Hf O Hf O O O O O Hf O O Hf Hf O Hf O O O O Hf Hf O O Hf Hf Mo O O O O Gd Mo O O Mo O O O Mo Mo O O O O Gd O O Mo O O O O O O", "tags": "00010011011110000011101100110101000001010110010010111111110011111000000011221221212122212111122122222211211112222122112211212112221121111212111211111111111111111111111111111", "positions_angstrom": [[3.497, 2.172, 6.568], [4.709, 10.22, 8.895], [0.591, 2.062, 8.93], [7.324, 2.49, 9.489], [2.102, 1.363, 6.578], [1.678, 7.81, 5.47], [0.774, 2.047, 10.523], [2.97, 3.295, 11.442], [9.574, 1.588, 8.586], [8.577, 0.605, 10.93], [7.303, 4.024, 9.886], [9.869, 5.086, 11.325], [6.439, 4.213, 11.28], [1.025, 2.388, 5.912], [9.637, 4.157, 6.661], [4.038, 8.484, 6.122], [7.383, 0.137, 8.537], [5.687, 0.768, 6.728], [5.38, 1.369, 11.13], [2.403, 4.781, 11.753], [10.47, 6.256, 10.424], [10.448, 8.305, 9.203], [4.497, 1.037, 9.831], [9.881, 2.199, 19.419], [1.365, 6.654, 7.85], [8.922, 6.267, 8.281], [8.156, 7.458, 10.506], [2.352, 8.026, 10.113], [2.509, 8.99, 6.228], [9.363, 1.727, 15.618], [2.26, 10.498, 5.703], [1.877, 1.355, 12.818], [4.19, 7.248, 8.499], [8.236, 1.189, 9.405], [9.948, 6.637, 5.935], [6.011, 10.142, 7.869], [7.526, 5.428, 6.241], [3.731, 7.189, 10.107], [5.747, 3.474, 6.643], [4.389, 8.066, 13.844], [4.978, 2.168, 7.182], [8.822, 5.754, 12.421], [9.775, 1.881, 12.956], [4.911, 2.234, 8.825], [9.001, 5.64, 6.789], [6.296, 5.68, 11.309], [5.216, 6.1, 6.603], [1.629, 1.094, 8.126], [8.543, 0.857, 12.546], [0.963, 3.523, 8.29], [5.38, 8.361, 12.599], [9.43, 7.122, 9.541], [3.951, 7.92, 15.376], [2.172, 1.901, 11.311], [7.581, 6.624, 11.799], [3.198, 5.742, 10.711], [6.492, 0.511, 15.65], [8.88, 4.264, 10.319], [6.573, 4.87, 8.696], [2.074, 9.091, 7.781], [5.685, 9.925, 12.7], [3.026, 0.852, 10.465], [7.174, 1.629, 12.914], [1.281, 3.414, 14.623], [5.69, 1.034, 12.663], [6.244, 4.941, 7.088], [4.938, 7.596, 7.13], [1.471, 7.997, 8.776], [6.199, 8.6, 7.403], [1.042, 6.544, 6.251], [1.518, 5.007, 5.968], [0.704, 3.779, 6.687], [9.82, 8.81, 21.426], [6.702, 9.898, 19.581], [6.398, 6.473, 23.715], [9.898, 3.95, 23.525], [1.577, 3.881, 18.459], [8.148, 5.358, 24.007], [8.143, 9.237, 25.461], [4.828, 7.757, 21.532], [6.398, 3.949, 23.523], [8.082, 10.339, 21.83], [2.897, 6.473, 23.716], [2.877, 4.968, 19.768], [4.647, 5.359, 24.007], [1.146, 0.11, 23.993], [8.151, 6.798, 25.527], [9.892, 10.18, 19.976], [9.897, 1.23, 23.707], [6.62, 3.256, 15.65], [2.961, 7.502, 19.926], [8.311, 2.467, 21.501], [4.452, 5.1, 21.891], [4.645, 9.238, 25.465], [4.648, 6.797, 25.53], [1.154, 5.106, 21.86], [6.395, 9.201, 23.511], [4.646, 3.984, 25.476], [9.898, 6.476, 23.705], [4.645, 1.542, 25.522], [9.898, 9.204, 23.509], [6.398, 7.948, 25.097], [6.448, 3.5, 21.317], [9.973, 7.343, 19.922], [2.897, 9.199, 23.511], [1.116, 0.848, 20.112], [9.946, 3.669, 21.388], [2.536, 2.404, 19.403], [6.55, 2.132, 19.778], [1.146, 5.358, 24.006], [9.898, 7.946, 25.092], [1.148, 3.984, 25.478], [1.147, 1.542, 25.524], [7.949, 7.796, 21.382], [2.897, 7.947, 25.098], [2.896, 1.225, 23.705], [8.321, 4.999, 21.661], [1.229, 6.49, 20.308], [9.897, 2.692, 25.105], [6.397, 2.691, 25.103], [6.824, 7.626, 12.808], [2.995, 9.007, 21.424], [8.146, 3.984, 25.479], [10.065, 9.185, 16.108], [2.896, 3.949, 23.522], [8.599, 3.901, 17.585], [0.116, 4.738, 19.559], [4.646, 0.109, 23.991], [1.142, 6.797, 25.527], [6.397, 1.225, 23.709], [8.434, 10.389, 15.67], [8.18, 0.946, 20.045], [8.147, 1.542, 25.525], [4.581, 6.237, 20.26], [1.156, 10.328, 21.861], [1.175, 7.859, 21.74], [2.858, 10.346, 19.963], [1.146, 9.237, 25.464], [2.887, 3.625, 21.456], [8.147, 0.112, 23.992], [5.196, 7.937, 16.426], [6.046, 7.37, 19.059], [6.37, 9.082, 21.463], [2.897, 2.691, 25.101], [9.378, 2.398, 17.432], [1.196, 0.061, 17.976], [4.746, 9.974, 17.93], [0.765, 4.491, 11.883], [4.562, 2.601, 21.299], [4.551, 1.231, 19.424], [0.69, 1.802, 14.161], [1.222, 7.802, 17.821], [4.7, 10.298, 21.824], [5.48, 2.024, 15.626], [7.558, 8.984, 17.037], [8.675, 10.184, 13.685], [4.763, 1.651, 13.854], [1.199, 9.214, 16.868], [6.017, 8.803, 17.888], [1.914, 4.87, 16.79], [0.652, 2.633, 17.202], [2.729, 5.236, 13.287], [3.402, 6.414, 15.519], [8.091, 6.246, 19.897], [3.984, 3.68, 15.306], [1.118, 2.487, 21.486], [2.71, 4.769, 15.121], [1.194, 0.573, 15.23], [4.742, 7.899, 11.175], [4.642, 2.004, 17.187], [8.332, 0.914, 17.799], [6.214, 4.968, 19.963], [2.774, 8.953, 15.813]]}, "structure_after_r2SCAN": {"cell_angstrom": [10.5, 10.5, 31.0], "elements": "O O Si O Si O O O O O Si Si O O O O O O O Si O O Si O O O O O Si O O O O Si O Si O Si O O Si O O O Si O O O Si O Si Si Si Si Si O O O O O O O O O Si Si Si Si O Si O Si Hf O O O Hf Hf O O O O O O Hf Hf O O O O O O O O O O O O O O O Hf Hf O O Hf Hf O O Hf Hf O O O Hf O O Hf Hf Hf O Hf O O O O O Hf O O Hf Hf O Hf O O O O Hf Hf O O Hf Hf Mo O O O O Gd Mo O O Mo O O O Mo Mo O O O O Gd O O Mo O O O O O O", "tags": "00010011011110000011101100110101000001010110010010111111110011111000000011221221212122212111122122222211211112222122112211212112221121111212111211111111111111111111111111111", "positions_angstrom": [[3.497, 2.172, 6.568], [4.709, 10.22, 8.895], [0.591, 2.062, 8.93], [7.323, 2.486, 9.473], [2.102, 1.363, 6.578], [1.678, 7.81, 5.47], [0.782, 2.027, 10.51], [3.032, 3.249, 11.273], [9.574, 1.588, 8.586], [8.59, 0.595, 10.907], [7.323, 4.014, 9.874], [9.953, 5.037, 11.301], [6.458, 4.145, 11.277], [1.025, 2.388, 5.912], [9.637, 4.157, 6.661], [4.038, 8.484, 6.122], [7.383, 0.137, 8.537], [5.687, 0.768, 6.728], [5.393, 1.344, 11.117], [2.509, 4.721, 11.682], [10.516, 6.211, 10.375], [10.448, 8.305, 9.203], [4.481, 1.033, 9.832], [10.137, 1.759, 19.372], [1.365, 6.654, 7.85], [8.922, 6.267, 8.281], [8.198, 7.392, 10.523], [2.363, 8.005, 10.108], [2.509, 8.99, 6.228], [9.452, 1.72, 15.55], [2.26, 10.498, 5.703], [1.916, 1.392, 12.81], [4.19, 7.248, 8.499], [8.236, 1.189, 9.405], [9.948, 6.637, 5.935], [6.011, 10.142, 7.869], [7.526, 5.428, 6.241], [3.751, 7.172, 10.087], [5.747, 3.474, 6.643], [4.411, 7.955, 13.653], [4.978, 2.168, 7.182], [8.932, 5.697, 12.429], [9.815, 1.95, 12.894], [4.911, 2.234, 8.825], [9.001, 5.64, 6.789], [6.374, 5.608, 11.403], [5.216, 6.1, 6.603], [1.629, 1.094, 8.126], [8.627, 0.891, 12.52], [0.963, 3.523, 8.29], [5.47, 8.297, 12.501], [9.461, 7.098, 9.542], [3.976, 7.734, 15.173], [2.18, 1.872, 11.315], [7.678, 6.556, 11.835], [3.252, 5.713, 10.626], [6.65, 0.356, 15.573], [8.896, 4.258, 10.31], [6.573, 4.87, 8.696], [2.074, 9.091, 7.781], [5.808, 9.85, 12.604], [3.022, 0.801, 10.459], [7.217, 1.593, 12.891], [1.464, 3.36, 14.602], [5.756, 0.956, 12.622], [6.244, 4.941, 7.088], [4.938, 7.596, 7.13], [1.471, 7.997, 8.776], [6.199, 8.6, 7.403], [1.042, 6.544, 6.251], [1.518, 5.007, 5.968], [0.704, 3.779, 6.687], [10.099, 8.273, 21.165], [6.905, 9.475, 19.404], [6.693, 5.904, 23.481], [10.193, 3.381, 23.291], [1.897, 3.397, 18.27], [8.442, 4.788, 23.773], [8.438, 8.668, 25.227], [5.132, 7.241, 21.274], [6.693, 3.379, 23.289], [8.37, 9.784, 21.625], [3.192, 5.903, 23.482], [3.186, 4.47, 19.634], [4.942, 4.789, 23.773], [1.441, -0.459, 23.759], [8.446, 6.229, 25.293], [10.166, 9.698, 19.776], [10.192, 0.66, 23.473], [6.804, 3.056, 15.718], [3.222, 6.99, 19.728], [8.56, 1.927, 21.365], [4.757, 4.59, 21.689], [4.94, 8.668, 25.23], [4.942, 6.228, 25.296], [1.461, 4.564, 21.687], [6.689, 8.632, 23.277], [4.94, 3.415, 25.242], [10.192, 5.906, 23.471], [4.94, 0.973, 25.287], [10.192, 8.634, 23.275], [6.693, 7.378, 24.863], [6.751, 3.016, 21.109], [10.33, 6.844, 19.685], [3.192, 8.629, 23.276], [1.38, 0.382, 19.952], [10.228, 3.111, 21.166], [2.814, 1.926, 19.324], [6.86, 1.702, 19.572], [1.441, 4.789, 23.772], [10.192, 7.376, 24.858], [1.443, 3.415, 25.244], [1.442, 0.972, 25.29], [8.234, 7.275, 21.012], [3.192, 7.378, 24.864], [3.191, 0.655, 23.471], [8.623, 4.463, 21.374], [1.537, 5.957, 20.155], [10.192, 2.122, 24.871], [6.692, 2.121, 24.869], [6.907, 7.58, 12.802], [3.265, 8.482, 21.191], [8.441, 3.414, 25.245], [10.215, 9.07, 15.949], [3.19, 3.379, 23.288], [8.659, 3.818, 17.889], [0.461, 4.237, 19.416], [4.94, -0.461, 23.757], [1.437, 6.227, 25.293], [6.692, 0.656, 23.475], [8.609, 10.314, 15.635], [8.442, 0.452, 19.852], [8.442, 0.972, 25.291], [4.867, 5.717, 20.039], [1.435, 9.779, 21.658], [1.456, 7.33, 21.562], [3.088, 9.825, 19.764], [1.44, 8.667, 25.229], [3.178, 3.095, 21.235], [8.442, -0.458, 23.758], [5.331, 7.596, 16.113], [6.274, 6.892, 18.74], [6.679, 8.544, 21.217], [3.192, 2.121, 24.867], [9.398, 2.29, 17.456], [1.438, -0.051, 17.823], [4.945, 9.538, 17.732], [0.858, 4.46, 11.831], [4.881, 2.103, 21.15], [4.844, 0.725, 19.274], [0.652, 1.727, 14.208], [1.463, 7.722, 17.55], [4.975, 9.756, 21.611], [5.621, 1.86, 15.584], [7.719, 8.699, 16.797], [8.839, 10.209, 13.636], [4.838, 1.471, 13.86], [1.388, 9.15, 16.64], [6.183, 8.342, 17.583], [2.361, 4.557, 16.841], [0.674, 2.48, 17.059], [2.933, 5.147, 13.173], [3.211, 6.363, 15.362], [8.448, 5.635, 19.45], [4.269, 3.58, 15.172], [1.406, 1.959, 21.373], [2.865, 4.53, 15.001], [1.276, 0.43, 15.124], [4.851, 7.863, 11.065], [4.74, 1.742, 17.123], [8.601, 0.554, 17.669], [6.482, 4.498, 19.778], [3.001, 8.947, 15.653]]}, "run_times": ["melt and quench of 2 cells with the learned potential PET-MAD, 64 runs (173 atoms): 2,677 to 6,083 s each on 4 vCPUs (AMD EPYC, Intel Xeon).", "r²SCAN relaxation in VASP, 128 runs (173 atoms): 1,698 to 10,120 s each on 16 vCPUs (AMD EPYC, Intel Xeon).", "HSE06 single point in VASP, 4 runs (173 atoms): 1,449 to 2,208 s each on 16 vCPUs (AMD EPYC, Intel Xeon)."]}